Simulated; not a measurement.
{"formula": "Zr3Ir5", "space_group": "Cmmm", "property": "relaxed structure and formation energy", "method": {"name": "r²SCAN", "program": "our DFT code", "known_error": "On alloys and other crystals with few anions or none in our tests, it missed measured formation enthalpies by 0.05 eV per atom and volumes by 1.5% on average. Its competing phases and elements may have used any of our builds. Put on one zero, their energies agreed within 0.13 meV per atom in nine of ten, but about one magnetic run in fifty ended in another state."}, "notes": ["A learned potential took the relaxation's first steps, and DFT finished it. No distortion of lower symmetry was looked for, except any that an order of spins or orbitals brings, so the crystal may be unstable against one.", "The values with spin–orbit coupling rest on a further run, with no atom moved. All the others leave it out. In our tests on six compounds, our DFT code and VASP differed by 0.01 eV per atom on average in the coupling's effect on the formation energy.", "The hull is built from a list of measured and predicted phases of these elements, in the same method. Most of those were relaxed by a learned potential and then loosely by DFT, which in a few left the potential's cell as it was.", "In our tests the cohesive energies of 22 transition metals missed by 0.4 eV per atom on average, and a compound carries its elements' errors in proportion.", "The states at the Fermi level are averaged over about 0.1 eV.", "A label such as Zr1 counts that element's sites, in the structure's order.", "The formation energy is relative to ω-Zr (lower in r²SCAN than its usual form) and fcc Ir.", "Our list of phases has no other structure of this formula, so none was compared."], "structure": {"cell": {"a": 7.512, "b": 8.376, "c": 4.238}, "sites": [["Zr", "2a", 0, 0, 0], ["Zr", "4j", 0, 0.2886, 0.5], ["Ir", "2b", 0.5, 0, 0], ["Ir", "4e", 0.25, 0.25, 0], ["Ir", "4h", 0.2242, 0, 0.5]], "relaxed_in": "r²SCAN", "before_relaxation": {"source": "a calculated one from the Alexandria database", "space_group": "Cmmm", "cell": {"a": 7.588, "b": 8.418, "c": 4.256}, "sites": [["Zr", "2a", 0, 0, 0], ["Zr", "4j", 0, 0.2875, 0.5], ["Ir", "2b", 0.5, 0, 0], ["Ir", "4e", 0.25, 0.25, 0], ["Ir", "4h", 0.2252, 0, 0.5]]}}, "values": {"formation_energy_eV_per_atom": -0.853, "energy_above_hull_meV_per_atom": 37, "cohesive_energy_eV_per_atom": 7.44, "band_gap_eV": 0.0, "states_at_fermi_level_per_eV_per_atom": 0.42, "unenhanced_sommerfeld_coefficient_mJ_per_K2_per_mol_of_atoms": 1.0, "density_g_per_cm3": 15.38, "volume_Å3_per_atom": 16.66, "magnetic_order": "none", "formation_energy_with_spin_orbit_eV_per_atom": -0.837, "band_gap_with_spin_orbit_eV": 0.0, "states_at_fermi_level_with_spin_orbit_per_eV_per_atom": 0.43, "dimensions_of_bonding": 3, "is_polar": false, "nearest_neighbours_Å": {"Zr–Ir": 2.71}, "neighbours": {"Zr1": "8 Ir (4 at 2.71 and 4 at 2.81 Å) and 4 Zr at 3.21 Å [cuboctahedron]", "Zr2": "10 Ir at 2.73 to 2.95 Å and 2 Zr at 3.21 Å", "Ir1": "4 Zr at 2.76 Å and 8 Ir (4 at 2.81 and 4 at 2.96 Å) [cuboctahedron]", "Ir2": "6 Zr (2 at 2.81 and 4 at 2.85 Å) and 6 Ir (2 at 2.81 and 4 at 2.99 Å) [cuboctahedron]", "Ir3": "6 Zr (2 at 2.71, 2 at 2.73 and 2 at 2.95 Å) and 6 Ir (2 at 2.96 and 4 at 2.99 Å)"}, "lowest_mixture_of_other_formulas": [{"formula": "ZrIr2", "space_group": "I4_1/amd", "share_of_atoms": 0.75, "formation_energy_eV_per_atom": -0.863, "structure_is_from": "Alexandria"}, {"formula": "ZrIr", "space_group": "Cmcm", "share_of_atoms": 0.25, "formation_energy_eV_per_atom": -0.972, "structure_is_from": "the Materials Project"}], "energy_above_that_mixture_meV_per_atom": 37}, "notes_on_the_results": {"notes": ["No lower state came from starting with parallel or opposed spins."]}, "run_times": {"relaxation_and_ground_state": ["The learned potential PET-MAD, first guess at the structure, which DFT may not use (8 atoms): 12 s on 4 vCPUs (Intel Xeon).", "Our DFT code, r²SCAN single point, 8 runs (8 atoms): from 11 s (250 k-points, light settings) to 29 s (250 k-points, spin-polarised, light settings) on 4 vCPUs (Intel Xeon), summing to 2.5 min.", "Our DFT code, r²SCAN single point, 4 runs (16 atoms, spin-polarised, light settings): from 9 s (160 k-points) to 20 s (144 k-points) on 16 vCPUs, summing to 55 s.", "Our DFT code, r²SCAN relaxation (8 atoms, 300 k-points, 6 steps): 5 s on 16 vCPUs (AMD EPYC).", "Our DFT code, r²SCAN single point with band energies (8 atoms, 336 k-points, bands at 274 k-points): 9 s on 16 vCPUs (AMD EPYC).", "Our DFT code, r²SCAN single point with density of states (8 atoms, 128 k-points, 1,024-point k-mesh for the density of states): 23 s on 4 vCPUs (Intel Xeon).", "Our DFT code, r²SCAN+SOC single point with density of states (8 atoms, 128 k-points, 1,024-point k-mesh for the density of states): 15 s on 16 vCPUs (AMD EPYC).", "Together these used 35 vCPU-minutes."]}}